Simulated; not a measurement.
{"formula": "Ag15InAl4", "space_group": "P4/mmm", "property": "relaxed structure and formation energy", "method": {"name": "r²SCAN", "program": "dft", "known_error": "On alloys and other crystals with few anions or none in our tests, it missed measured formation enthalpies by 0.05 eV per atom and volumes by 1.5% on average. Its competing phases and elements may have used any of our builds. Put on one zero, their energies agreed within 0.13 meV per atom in nine of ten, but about one magnetic run in fifty ended in another state."}, "notes": ["A learned potential took the relaxation's first steps, and DFT finished it. No distortion of lower symmetry was looked for, except any that an order of spins or orbitals brings, so the crystal may be unstable against one.", "The hull is built from a list of measured and predicted phases of these elements, in the same method. Most of those were relaxed by a learned potential and then loosely by DFT, which in a few left the potential's cell as it was.", "In our tests the cohesive energies of 22 transition metals missed by 0.4 eV per atom on average, and a compound carries its elements' errors in proportion.", "The states at the Fermi level are averaged over about 0.1 eV.", "A label such as Ag1 counts that element's sites, in the structure's order.", "The formation energy is relative to fcc Ag, tetragonal In and fcc Al.", "Our list of phases has no other structure of this formula, so none was compared."], "structure": {"cell": {"a": 4.072, "c": 20.491}, "sites": [["Ag", "1a", 0, 0, 0], ["Ag", "2e", 0, 0.5, 0.5], ["Ag", "2g", 0, 0, 0.205], ["Ag", "2g", 0, 0, 0.4016], ["Ag", "4i", 0, 0.5, 0.1068], ["Ag", "4i", 0, 0.5, 0.3034], ["In", "1c", 0.5, 0.5, 0], ["Al", "2h", 0.5, 0.5, 0.2048], ["Al", "2h", 0.5, 0.5, 0.4019]], "relaxed_in": "r²SCAN", "before_relaxation": {"source": "a calculated one from the Alexandria database", "space_group": "P4/mmm", "cell": {"a": 4.106, "c": 20.838}, "sites": [["Ag", "1a", 0, 0, 0], ["Ag", "2e", 0, 0.5, 0.5], ["Ag", "2g", 0, 0, 0.2049], ["Ag", "2g", 0, 0, 0.4014], ["Ag", "4i", 0, 0.5, 0.1066], ["Ag", "4i", 0, 0.5, 0.3031], ["In", "1c", 0.5, 0.5, 0], ["Al", "2h", 0.5, 0.5, 0.204], ["Al", "2h", 0.5, 0.5, 0.4017]]}}, "values": {"formation_energy_eV_per_atom": -0.023, "energy_above_hull_meV_per_atom": 40, "cohesive_energy_eV_per_atom": 3.01, "band_gap_eV": 0.0, "states_at_fermi_level_per_eV_per_atom": 0.28, "unenhanced_sommerfeld_coefficient_mJ_per_K2_per_mol_of_atoms": 0.66, "density_g_per_cm3": 9.0, "volume_Å3_per_atom": 16.99, "magnetic_order": "none", "dimensions_of_bonding": 3, "is_polar": false, "nearest_neighbours_Å": {"Ag–Al": 2.86, "Ag–In": 2.88}, "neighbours": {"Ag1": "4 In at 2.88 Å and 8 Ag at 2.99 Å [cuboctahedron]", "Ag2, Ag3, Ag4 and Ag6": "4 Al at 2.86 to 2.88 Å and 8 Ag at 2.86 to 2.88 Å [cuboctahedron]", "Ag5": "2 Al at 2.86 Å, 8 Ag (2 at 2.86, 4 at 2.88 and 2 at 2.99 Å) and 2 In at 2.99 Å [cuboctahedron]", "In": "12 Ag (4 at 2.88 and 8 at 2.99 Å) [cuboctahedron]", "Al1 and Al2": "12 Ag at 2.86 to 2.88 Å [cuboctahedron]"}, "lowest_mixture_of_other_formulas": [{"formula": "Ag4Al", "space_group": "P2_13", "share_of_atoms": 0.625, "formation_energy_eV_per_atom": -0.062, "structure_is_by_analogy": true}, {"formula": "Ag3Al", "space_group": "R3", "share_of_atoms": 0.3, "formation_energy_eV_per_atom": -0.064, "structure_is_from": "the Materials Project"}, {"formula": "AgIn2", "space_group": "Fm-3m", "share_of_atoms": 0.075, "formation_energy_eV_per_atom": -0.066, "structure_is_by_analogy": true}], "energy_above_that_mixture_meV_per_atom": 40}, "notes_on_the_results": {"notes": ["The AgIn₂ in the mixture lies 19 meV per atom below a measured form, which is in space group I4/mcm (COD 1509415).", "The relaxed crystal is itself among the listed phases, one from Alexandria.", "No lower state came from starting with parallel spins."]}, "run_times": {"relaxation_and_ground_state": ["The learned potential PET-MAD, first guess at the structure, which DFT may not use (20 atoms): 12 s on 4 vCPUs (AMD EPYC).", "r²SCAN single point, 4 runs (20 atoms): from 20 s (98 k-points, light settings) to 51 s (98 k-points, spin-polarised, light settings) on 4 vCPUs (Intel Xeon), summing to 2.3 min.", "r²SCAN single point (20 atoms, 676 k-points): 39 s on 16 vCPUs (AMD EPYC).", "r²SCAN relaxation, 2 runs (20 atoms): 23 s (128 k-points, 7 steps) and 53 s (676 k-points, 6 steps) on 16 vCPUs (Intel Xeon).", "r²SCAN single point with band energies (20 atoms, 128 k-points, bands at 96 k-points): 36 s on 16 vCPUs (Intel Xeon).", "Together these used 50 vCPU-minutes."]}}